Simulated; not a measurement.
{"formula": "Co6AlGe", "space_group": "P4/mmm", "property": "Raman spectrum", "method": {"name": "harmonic modes at Γ, from force constants by displacements in r²SCAN", "program": "The DFT code, with our own scripts for the modes and their symmetries", "known_error": "In our tests on 8 metals, half of 23 measured Raman lines were met within 2.1%, but three were 13 to 15% off."}, "notes": ["The lines' areas aren't calculated.", "Scattering by magnons is left out.", "The k-points can move a metal's low modes far: in our tests a denser mesh raised one by half in one metal, and made a large imaginary one real in another.", "The remaining notes are on the crystal's structure and ground state.", "r²SCAN puts the magnetic metals Cr, Fe and Co too low in energy beside many of their compounds, so one that has been made can seem unstable, most of all where that element is among its competing phases.", "r²SCAN can give a metal moments that are too large, or that the real one lacks, and can choose the wrong order."], "caution": "Some of these results are doubtful; see the notes after them.", "values": {"lines_allowed_by_symmetry": 4, "strongest_line_cm-1": null, "strongest_line_percent_of_area": null, "strongest_line_efficiency_1e-9_per_cm_per_sr": null, "total_efficiency_1e-9_per_cm_per_sr": null, "lines": [{"frequency_cm-1": 198, "symmetry": "Eg", "kinetic_energy_and_motion": "Co 100%"}, {"frequency_cm-1": 242, "symmetry": "Eg", "kinetic_energy_and_motion": "Co 100%"}, {"frequency_cm-1": 242, "symmetry": "B1g", "kinetic_energy_and_motion": "Co 100%"}, {"frequency_cm-1": 251, "symmetry": "A1g", "kinetic_energy_and_motion": "Co 100%"}], "optical_modes_by_where_symmetry_allows_them": {"Raman": "A1g + B1g + 2Eg", "infrared": "4A2u + 5Eu", "neither Raman nor infrared": "B2u"}}, "structure": {"cell": {"a": 3.998, "c": 5.657}, "sites": [["Co", "1a", 0, 0, 0], ["Co", "1d", 0.5, 0.5, 0.5], ["Co", "4i", 0, 0.5, 0.247], ["Al", "1b", 0, 0, 0.5], ["Ge", "1c", 0.5, 0.5, 0]], "relaxed_in": "r²SCAN", "starting_structure": "a calculated one from the Open Quantum Materials Database"}, "ground_state": {"method": "r²SCAN", "program": "dft", "energy_above_hull_meV_per_atom": 27, "magnetic_order": "ferromagnetic"}, "notes_on_the_results": {"notes": ["In r²SCAN the crystal has no gap, so any laser would be in resonance.", "Its harmonic spectrum, by frozen waves, leaves it unsettled whether any mode is imaginary. The lowest came out at 47i cm⁻¹ at A."]}, "run_times": {"this_property": ["r²SCAN finite-difference Γ-point phonons with their ground state (8 atoms, 972 k-points, spin-polarised): 4.6 min on 16 vCPUs (AMD EPYC)."]}}